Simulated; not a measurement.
{"series": "Wet etching of Ge(SiH₃)₂(OH)–H, with 3 further water molecules", "what_changes": "the etchant", "about": "These values are gathered from the members' own records, and the series may have further members that aren't given here. A pair of members is compared in the methods that have both. The methods disagree on it if two put it in opposite orders, each by more than any stated margin, and it's otherwise too close to tell if one is within that margin. Signs are counted likewise. A percentage is null where the mean size is within the margin. Agreement between methods doesn't show that they're right.", "quantities": [{"quantity": "the free-energy barrier at 25 °C, in kJ/mol, as the largest rise from the separate reactants, their complex or an intermediate", "methods_and_checks": ["Each cluster is a free molecule, whose name gives the bond that breaks after a dash, or as atoms 1 and 2 of its SMILES, and one step's rate isn't a film's etch rate. The functionals' values are def2-TZVPD single points by PySCF 2.15.1, in SMD water unless another continuum is named, on B3LYP-D4's structures, which a learned potential proposed, and with B3LYP-D4's vibrations. Any CCSD(T) is Psi4 1.11's DLPNO, with MP2's correction to the basis limit and ωB97M-V's solvation. The separate reactants are the cluster alone, and the etchant with its waters, each at 1 mol/L but for water, which is pure. Every method's barrier is along the path whose top is the lowest found by ωB97M-V, though it may start from a minimum beside that path, and every method's highest free energy is on that same path, which needn't be the lowest by the other methods. These calculations missed their check against measurements. ωB97M-V's barriers are 13 kJ/mol (17%) off on average for molecules in water, and order 49 of 53 clearly different pairs rightly, but its differences are about as far off as the measured ones are large. Against films' etch rates it's 27 kJ/mol (30%) off for Si, Ge and their compounds, and 44 (54%) too low for metals' oxides. It orders only 24 of 35 clear pairs of films rightly, and wrongly makes nitride faster than silica in dilute HF, and Ge slower than Si in H₂O₂.", {"for": ["OH⁻"], "about": "Water's own path also runs in such a bath, so a barrier above water's doesn't mean that this etchant slows the step."}, {"for": ["H₂O₂, as an oxidant", "HO₂⁻, as an oxidant", "peracetic acid, as an oxidant"], "about": "In our oxidations by peroxides, ωB97M-V is on average 14 kJ/mol (about 12% of the barrier) above CCSD(T) at 100 highest saddles whose O–O is over 1.7 Å, by up to 49, but on average level with it at 292 shorter ones. So a barrier with a long O–O is probably too high, and its choice between two mechanisms with unlike O–O lengths is unreliable."}, {"for": ["H₂O₂, as an oxidant", "HO₂⁻, as an oxidant", "peracetic acid, as an oxidant"], "about": "The products' complex is the lowest oxidised form that was found, which may lie further steps beyond the last saddle."}], "members": [{"member": "water", "note": "Direct.", "ωB97M-V": 165.7, "PBE0-D3(BJ)": 151.3, "r²SCAN-D4": 138.5, "LC-ωPBE-D3(BJ)": 165.8, "ωB97M-V in C-PCM": 166.6}, {"member": "OH⁻", "note": "Associative. Its record lists a doubt.", "ωB97M-V": 97.1, "PBE0-D3(BJ)": 100.9, "r²SCAN-D4": 93.9, "LC-ωPBE-D3(BJ)": 107.3, "ωB97M-V in C-PCM": 90.2}, {"member": "HF", "note": "Associative.", "ωB97M-V": 125.9, "PBE0-D3(BJ)": 117.6, "r²SCAN-D4": 104.7, "LC-ωPBE-D3(BJ)": 128.4, "ωB97M-V in C-PCM": 133.0}, {"member": "F⁻", "note": "Associative.", "ωB97M-V": 145.1, "PBE0-D3(BJ)": 137.5, "r²SCAN-D4": 121.8, "LC-ωPBE-D3(BJ)": 153.4, "ωB97M-V in C-PCM": 134.5}, {"member": "HF₂⁻", "note": "Direct.", "ωB97M-V": 119.1, "PBE0-D3(BJ)": 114.6, "r²SCAN-D4": 100.5, "LC-ωPBE-D3(BJ)": 129.1, "ωB97M-V in C-PCM": 114.9}, {"member": "H₂O₂, as an oxidant", "note": "Oxidation in several steps.", "ωB97M-V": 151.7, "LC-ωPBE-D3(BJ)": 173.7, "ωB97M-V in C-PCM": 155.0}, {"member": "HO₂⁻, as an oxidant", "note": "Oxidation in one step.", "ωB97M-V": 126.2, "PBE0-D3(BJ)": 109.7, "r²SCAN-D4": 74.3, "LC-ωPBE-D3(BJ)": 154.1, "ωB97M-V in C-PCM": 115.7}, {"member": "peracetic acid, as an oxidant", "note": "Oxidation in one step. Its record lists a doubt.", "ωB97M-V": 126.6, "PBE0-D3(BJ)": 94.9, "r²SCAN-D4": 60.5, "LC-ωPBE-D3(BJ)": 147.4, "ωB97M-V in C-PCM": 132.0}]}, {"quantity": "the path's highest free energy above the separate reactants at 25 °C, in kJ/mol", "methods_and_checks": ["Each cluster is a free molecule, whose name gives the bond that breaks after a dash, or as atoms 1 and 2 of its SMILES, and one step's rate isn't a film's etch rate. The functionals' values are def2-TZVPD single points by PySCF 2.15.1, in SMD water unless another continuum is named, on B3LYP-D4's structures, which a learned potential proposed, and with B3LYP-D4's vibrations. Any CCSD(T) is Psi4 1.11's DLPNO, with MP2's correction to the basis limit and ωB97M-V's solvation. The separate reactants are the cluster alone, and the etchant with its waters, each at 1 mol/L but for water, which is pure. Every method's barrier is along the path whose top is the lowest found by ωB97M-V, though it may start from a minimum beside that path, and every method's highest free energy is on that same path, which needn't be the lowest by the other methods. These calculations missed their check against measurements. ωB97M-V's barriers are 13 kJ/mol (17%) off on average for molecules in water, and order 49 of 53 clearly different pairs rightly, but its differences are about as far off as the measured ones are large. Against films' etch rates it's 27 kJ/mol (30%) off for Si, Ge and their compounds, and 44 (54%) too low for metals' oxides. It orders only 24 of 35 clear pairs of films rightly, and wrongly makes nitride faster than silica in dilute HF, and Ge slower than Si in H₂O₂.", {"for": ["OH⁻"], "about": "Water's own path also runs in such a bath, so a barrier above water's doesn't mean that this etchant slows the step."}, {"for": ["H₂O₂, as an oxidant", "HO₂⁻, as an oxidant", "peracetic acid, as an oxidant"], "about": "In our oxidations by peroxides, ωB97M-V is on average 14 kJ/mol (about 12% of the barrier) above CCSD(T) at 100 highest saddles whose O–O is over 1.7 Å, by up to 49, but on average level with it at 292 shorter ones. So a barrier with a long O–O is probably too high, and its choice between two mechanisms with unlike O–O lengths is unreliable."}, {"for": ["H₂O₂, as an oxidant", "HO₂⁻, as an oxidant", "peracetic acid, as an oxidant"], "about": "The products' complex is the lowest oxidised form that was found, which may lie further steps beyond the last saddle."}], "members": [{"member": "water", "ωB97M-V": 165.7, "PBE0-D3(BJ)": 151.3, "r²SCAN-D4": 138.5, "LC-ωPBE-D3(BJ)": 165.8, "ωB97M-V in C-PCM": 166.6}, {"member": "OH⁻", "ωB97M-V": 97.1, "PBE0-D3(BJ)": 100.9, "r²SCAN-D4": 93.9, "LC-ωPBE-D3(BJ)": 107.3, "ωB97M-V in C-PCM": 90.2}, {"member": "HF", "ωB97M-V": 125.9, "PBE0-D3(BJ)": 117.6, "r²SCAN-D4": 104.7, "LC-ωPBE-D3(BJ)": 128.4, "ωB97M-V in C-PCM": 133.0}, {"member": "F⁻", "ωB97M-V": 145.1, "PBE0-D3(BJ)": 137.5, "r²SCAN-D4": 121.8, "LC-ωPBE-D3(BJ)": 153.4, "ωB97M-V in C-PCM": 134.5}, {"member": "HF₂⁻", "ωB97M-V": 119.1, "PBE0-D3(BJ)": 114.6, "r²SCAN-D4": 100.5, "LC-ωPBE-D3(BJ)": 129.1, "ωB97M-V in C-PCM": 114.9}, {"member": "H₂O₂, as an oxidant", "ωB97M-V": 151.7, "LC-ωPBE-D3(BJ)": 173.7, "ωB97M-V in C-PCM": 155.0}, {"member": "HO₂⁻, as an oxidant", "ωB97M-V": 126.2, "PBE0-D3(BJ)": 109.7, "r²SCAN-D4": 74.3, "LC-ωPBE-D3(BJ)": 154.1, "ωB97M-V in C-PCM": 115.7}, {"member": "peracetic acid, as an oxidant", "ωB97M-V": 126.6, "PBE0-D3(BJ)": 94.9, "r²SCAN-D4": 60.5, "LC-ωPBE-D3(BJ)": 147.4, "ωB97M-V in C-PCM": 132.0}]}, {"quantity": "the free energy of the whole reaction with the neutral reagent, between separate molecules with no explicit water at 25 °C, in kJ/mol", "methods_and_checks": ["Each cluster is a free molecule, whose name gives the bond that breaks after a dash, or as atoms 1 and 2 of its SMILES, and one step's rate isn't a film's etch rate. The functionals' values are def2-TZVPD single points by PySCF 2.15.1, in SMD water unless another continuum is named, on B3LYP-D4's structures, which a learned potential proposed, and with B3LYP-D4's vibrations. Any CCSD(T) is Psi4 1.11's DLPNO, with MP2's correction to the basis limit and ωB97M-V's solvation. The separate reactants are the cluster alone, and the etchant with its waters, each at 1 mol/L but for water, which is pure.", "Against eight measured equilibria, ωB97M-V's net reactions are 28 kJ/mol (109%) too favourable for the four in which HF replaces a borate's OH, and 6 (47%) off on average for the rest.", {"for": ["HF"], "about": "Against the NBS tables (Wagman et al., J. Phys. Chem. Ref. Data 11, Suppl. 2, 1982), ωB97M-V in SMD hydrates a lone HF 14 kJ/mol (43%) too weakly, and a water 4 kJ/mol (16%) too strongly, which by itself makes the side with HF too high."}], "members": [{"member": "water", "ωB97M-V": -15.3, "PBE0-D3(BJ)": -8.3, "r²SCAN-D4": -20.0, "LC-ωPBE-D3(BJ)": -10.8, "CCSD(T)": -12.3, "ωB97M-V in C-PCM": -20.6}, {"member": "HF", "ωB97M-V": -47.1, "PBE0-D3(BJ)": -37.5, "r²SCAN-D4": -52.6, "LC-ωPBE-D3(BJ)": -41.3, "CCSD(T)": -39.5, "ωB97M-V in C-PCM": -50.8}, {"member": "H₂O₂, as an oxidant", "ωB97M-V": -372.8, "PBE0-D3(BJ)": -366.6, "r²SCAN-D4": -369.2, "LC-ωPBE-D3(BJ)": -372.8, "CCSD(T)": -382.7, "ωB97M-V in C-PCM": -368.2}, {"member": "peracetic acid, as an oxidant", "ωB97M-V": -376.1, "PBE0-D3(BJ)": -367.6, "r²SCAN-D4": -363.1, "LC-ωPBE-D3(BJ)": -377.2, "CCSD(T)": -383.3, "ωB97M-V in C-PCM": -369.6}], "agreement": {"margin": 4.0, "all methods": {"on_each_member's_sign": {"agree": 4, "disagree": 0}, "on_each_pair's_order": {"agree": 5, "disagree": 1}}, "PBE0-D3(BJ) against ωB97M-V": {"on_each_member's_sign": {"agree": 4, "disagree": 0}, "on_each_pair's_order": {"agree": 5, "disagree": 0, "too_close_to_tell": 1}, "mean_difference": 7.82, "mean_absolute_difference_as_percent_of_the_mean_size": 3.9, "mean_absolute_difference_in_changes_between_members_as_percent_of_their_mean_size": 0.8}, "r²SCAN-D4 against ωB97M-V": {"on_each_member's_sign": {"agree": 4, "disagree": 0}, "on_each_pair's_order": {"agree": 5, "disagree": 0, "too_close_to_tell": 1}, "mean_difference": 1.6, "mean_absolute_difference_as_percent_of_the_mean_size": 3.3, "mean_absolute_difference_in_changes_between_members_as_percent_of_their_mean_size": 4.5}, "LC-ωPBE-D3(BJ) against ωB97M-V": {"on_each_member's_sign": {"agree": 4, "disagree": 0}, "on_each_pair's_order": {"agree": 5, "disagree": 0, "too_close_to_tell": 1}, "mean_difference": 2.3, "mean_absolute_difference_as_percent_of_the_mean_size": 1.4, "mean_absolute_difference_in_changes_between_members_as_percent_of_their_mean_size": 1.8}, "CCSD(T) against ωB97M-V": {"on_each_member's_sign": {"agree": 4, "disagree": 0}, "on_each_pair's_order": {"agree": 5, "disagree": 0, "too_close_to_tell": 1}, "mean_difference": -1.62, "mean_absolute_difference_as_percent_of_the_mean_size": 3.4, "mean_absolute_difference_in_changes_between_members_as_percent_of_their_mean_size": 4.5}, "ωB97M-V in C-PCM against ωB97M-V": {"on_each_member's_sign": {"agree": 4, "disagree": 0}, "on_each_pair's_order": {"agree": 5, "disagree": 0, "too_close_to_tell": 1}, "mean_difference": 0.525, "mean_absolute_difference_as_percent_of_the_mean_size": 2.5, "mean_absolute_difference_in_changes_between_members_as_percent_of_their_mean_size": 3.1}}}]}